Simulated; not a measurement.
{"formula": "Cs4BeSb2", "space_group": "R-3m", "property": "Mössbauer parameters", "of": {"nucleus": "121Sb"}, "method": {"name": "r²SCAN+rVV10", "program": "dft", "known_error": "In our tests its isomer shifts missed 16 measured ones by 0.5 mm/s on average, and its quadrupole couplings missed 83 measured ones of various elements, three of them Sb's, by 10% in the median."}, "notes": ["The parameters are for atoms at rest. Velocities are for the γ ray of 37.13 keV. The coupling is eQVzz, for the ground level's tabulated quadrupole moment Q of −543 mb (Stone, IAEA, INDC(NDS)-0833, 2021).", "The isomer shift is against InSb, from the density at the nucleus by a straight line that is fitted to the measured shifts of 16 sites. In our tests that line put InSb itself at +0.47 mm/s, and not at zero. How well it ranks similar crystals hasn't been tested.", "Spin–orbit coupling is left out, which can move the gradients at and beside Sb. In our tests it moved some heavy elements' by next to nothing, and Bi's in Bi₂Se₃ by over half.", "The remaining notes are on the crystal's structure and ground state.", "The gap in r²SCAN+rVV10 is typically 20 to 30% too narrow, by our tests."], "structure": {"cell": {"a": 6.381, "c": 29.256}, "sites": [["Cs", "6c", 0, 0, 0.2077], ["Cs", "6c", 0, 0, 0.3634], ["Be", "3a", 0, 0, 0], ["Sb", "6c", 0, 0, 0.0775]], "relaxed_in": "r²SCAN+rVV10", "starting_structure": "a calculated one, made by putting other elements into a structure from the Materials Project or the Crystallography Open Database and relaxing it with the learned potential PET-OMat"}, "values": {"sites": {"Sb": {"isomer_shift_mm_per_s": 1.01, "quadrupole_coupling_mm_per_s": 1.68, "Vzz_1e21_V_per_m2": -3.83, "asymmetry": 0, "Vzz_axis": "along c (towards a neighbouring Be)"}}}, "ground_state": {"method": "r²SCAN+rVV10", "program": "dft", "energy_above_hull_meV_per_atom": 4, "magnetic_order": "none"}, "notes_on_the_results": {"notes": ["By Löwdin's projections, Sb's valence shell holds 1.49 s and 3.85 p electrons, of which the p orbital along the axis of Vzz holds 1.23 electrons, and the two across it 1.31 each on average. These counts move charge from anions to cations, so they compare only between sites with like neighbours, and to about 0.03 electron. In our tests an imbalance of under 0.2 electron followed the gradient poorly. In a few test crystals an s electron was worth about −19 mm/s of shift, and a p electron +1."]}, "run_times": {"this_property": ["r²SCAN+rVV10 single point with electric field gradients (7 atoms, 108 k-points): 22 s on 4 vCPUs (Intel Xeon).", "r²SCAN+rVV10 single point (7 atoms, 108 k-points): 24 s on 4 vCPUs (Intel Xeon).", "Together these used 3.1 vCPU-minutes."]}}